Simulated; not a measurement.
{"formula": "ScMn6P4", "space_group": "P-6m2", "property": "magnetocrystalline anisotropy and orbital moments", "method": {"name": "r²SCAN with spin–orbit coupling, in the projected form, by second variation, summed by tetrahedra, without the spins' canting", "program": "dft", "known_error": "On 20 ferromagnetic metals in our tests, given their measured structures and orders, it had the measured easy direction for 16 and the anisotropy constant within a factor of two for 10, but another order can reverse its sign. r²SCAN has no unique form for spins that can tilt. On 60 random magnets with small cells, in the DFT code but with smearing, older PAW data and coarser k-meshes, the spin–orbit part in its multicollinear form, which we trust less, differed from the projected form's by a median of 21%, and had the other sign for 6."}, "notes": ["The anisotropy is for 0 K, and includes the dipolar energy. We haven't tested the orbital moments against measurements.", "The remaining notes are on the crystal's structure and ground state.", "r²SCAN can give a metal moments that are too large, or that the real one lacks, and can choose the wrong order."], "caution": "The crystal's structure or ground state is in some doubt; see the notes after the results.", "values": {"anisotropy_constant_MJ_per_m3": 0.35, "anisotropy_energy_meV_per_magnetic_atom": 0.052, "easy_axis": "c", "hard_axis": "[120]", "direction_is_clear_of_the_k_point_error": true, "orbital_moments_μB": {"spins along c": {"Sc": -0.004, "Mn1": 0.016, "Mn2": 0.02}, "spins along a": {"Sc": 0.001, "Mn1": 0.014, "Mn2": 0.019}}}, "structure": {"cell": {"a": 6.955, "c": 3.415}, "sites": [["Sc", "1a", 0, 0, 0], ["Mn", "3j", 0.5341, 0.4659, 0], ["Mn", "3k", 0.203, 0.797, 0.5], ["P", "1c", "1/3", "2/3", 0], ["P", "3k", 0.8215, 0.1785, 0.5]], "relaxed_in": "r²SCAN", "starting_structure": "a calculated one, made by putting other elements into a structure from the Materials Project or the Crystallography Open Database and relaxing it with the learned potential PET-OMat"}, "ground_state": {"method": "r²SCAN", "program": "dft", "energy_above_hull_meV_per_atom": 24, "magnetic_order": "antiferromagnetic"}, "notes_on_the_results": {"notes": ["In the calculated order, spins are parallel out to 2.73 Å, and opposed in 2/3 of the Mn1–Mn1 pairs at 2.77 Å and in none at 3.41 Å. An element's sites are numbered as they come in the structure. The real crystal's pattern can be another.", "Spin–orbit coupling is added to the collinear state by second variation. In r²SCAN the spin moments within atomic spheres are Sc ±0.05; Mn1 ±2.87; Mn2 ±2.69 and ±2.40; P1 ±0.14; P2 ±0.13 and 0.00 μB.", "The easiest direction is c. Spins along a cost 0.052 meV per magnetic atom more, and along [120], the hardest, 0.081. The barrier between the first two is K = 0.352 MJ/m³, to within about 0.006 from the k-points and how they are summed. The order has less symmetry than the crystal, and this is for the domain whose spins are reversed by the shortest step along [110] and kept by that along a.", "In meV per magnetic atom, the energy along a less that along c is made of +0.0360 from spin–orbit coupling in second variation with smearing, +0.0019 from removing the smearing and +0.0146 from the dipolar fields between the atoms (without a sample's shape). Half the change in each element's spin–orbit energy is Sc +0.0004, Mn +0.0369, P −0.0012. That splits what two elements cause together equally between them, and would add up to the first part if second order were exact.", "Orbital moments are means over a site's atoms, projected on orthogonalised (Löwdin) atomic orbitals, in second variation, and positive where parallel to the atom's spin.", "The dipolar part is summed over the spin density of the run without spin–orbit coupling. It leaves out each atom's field on itself, taking an atom to be all the points that lie nearest to it. With touching spheres as the atoms, it would be +0.0148 meV per magnetic atom, in place of +0.0146.", "In its projected form, r²SCAN sees the spin density only along the direction that is being tested, so a tilt of the spins away from that direction has no exchange field. Symmetry lets the spins cant when they lie along some of these directions. The projected form leaves out the energy of that canting, which can exceed the whole anisotropy, and reverse its sign.", "The finest k-mesh has 1,296 points. The directions' energies are summed on it by tetrahedra, which have no smearing but converge more slowly with the k-mesh. The density, the spin and orbital moments and the elements' shares have a Gaussian smearing of 0.1 eV. The PAW data and the cutoff, of 528 eV, are the defaults of the DFT code.", "The remaining notes are on the crystal's structure and ground state.", "A non-collinear magnetic order, of which none was calculated, is likely to be lower.", "In its magnetic order, a distortion strains the crystal by up to 0.3% and shifts atoms by up to 0.03 Å, which is averaged out in the structure that is given."]}, "run_times": {"this_property": ["r²SCAN single point (22 atoms, 162 k-points, spin-polarised): 83 s on 8 vCPUs (Intel Xeon).", "NumPy and SciPy, dipolar sum over the spin density: 12 s on 8 vCPUs (Intel Xeon).", "r²SCAN single point with force-theorem magnetic anisotropy, continued from the converged state (22 atoms, 162 k-points, 1,296-point k-mesh for the non-self-consistent bands, spin-polarised): 10 min on 8 vCPUs (Intel Xeon).", "Together these used 92 vCPU-minutes."]}}